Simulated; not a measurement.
{"formula": "PbSn3Te4", "space_group": "Cmmm", "property": "vacancy", "of": {"defect": "Te vacancy", "site": ["Te", "4i", 0, 0.2526, 0], "charge": 0}, "method": {"name": "r²SCAN+rVV10 supercell, relaxed in a fixed cell", "program": "dft", "known_error": "In 25 pure metals the vacancy's energy was 0.3 eV from the measured one on average and up to 1.1 eV off, and five vacancies other than O's in compounds with a gap were 0.2 to 1.1 eV too low; no alloy or metallic compound was checked, and of magnetic compounds only two oxides, whose O vacancies were 0.3 and 0.9 eV too high."}, "notes": ["It is in a supercell of 64 atoms that repeats every 12.7 Å.", "In the compound the chemical potential of Te is at most its element's, and wherever it is lower, the vacancy costs less by as much.", "Only the neutral defect was calculated, though in a crystal with a gap a charged one may cost less.", "An element's sites are numbered in the order in which the structure lists them.", "The values leave out spin–orbit coupling.", "The remaining notes are on the crystal's structure and ground state.", "Without spin–orbit coupling, the gap in r²SCAN+rVV10 of a compound of Pb, Bi or Po can be far wider than the real one, as it is in PbTe and Bi₂Te₃.", "With spin–orbit coupling a gap in r²SCAN+rVV10 is usually too narrow, so it needn't be nearer the real one than the gap without."], "structure": {"cell": {"a": 9.016, "b": 12.749, "c": 4.507}, "sites": [["Pb", "2a", 0, 0, 0], ["Sn", "2b", 0.5, 0, 0], ["Sn", "4f", 0.25, 0.25, 0.5], ["Te", "4h", 0.2554, 0, 0.5], ["Te", "4i", 0, 0.2526, 0]], "relaxed_in": "r²SCAN+rVV10", "starting_structure": "a calculated one from the Alexandria database"}, "values": {"formation_energy_with_its_atom_put_in_its_element_eV": 2.1, "the_same_with_no_atom_moved_eV": 2.91, "element_as": "trigonal Te (space group P3_121)", "change_of_net_moment_muB": 0.0}, "ground_state": {"method": "r²SCAN+rVV10", "program": "dft", "energy_above_hull_meV_per_atom": 5, "magnetic_order": "none"}, "notes_on_the_results": {"notes": ["Of the sites that DFT relaxed, the cheapest is Te2. The energy with no atom moved is rough, since it adds the gain by relaxing as found on the relaxation's coarser k-points.", "Relaxing moves the nearest atoms: 5 Sn by between 0.58 Å inwards and 0.09 Å outwards; 1 Pb by 0.38 Å inwards. The distances that shorten by 0.4 Å or more, to under 3.6 Å, are 1 Sn–Sn from 4.51 to 3.33 Å and 2 Pb–Sn from 4.51 to 3.47 Å.", "The crystal's gap in r²SCAN+rVV10 is 0.10 eV, and the vacancy leaves no level deep in it, and no free electrons or holes. Its filled levels lie in the valence band or near it, so any electrons that it frees lie that low, which doesn't rule out a deep donor.", "A learned potential (PET-OMat) gave DFT its first guesses. It also pushed the atoms around this vacancy to look for other minima, and the lowest that it reached in that way led DFT to the form that counts. Such a search can miss a still lower one. Also relaxed: Te1 from a pushed guess, 0.02 eV higher (its largest move is Sn's 0.70 Å and its shortest new contact is Pb–Sn at 3.46 Å); Te1 from its first guess, 0.18 eV higher (its largest move is Pb's 0.63 Å and its shortest new contact is Pb–Pb at 3.39 Å); Te2 from its first guess, 0.40 eV higher (its largest move is Pb's 0.77 Å)."]}, "run_times": {"this_property": ["The learned potential PET-OMat, relaxations of a supercell with a vacancy (63 atoms, 2 defect positions): 43 s on 16 vCPUs (Intel Xeon).", "r²SCAN+rVV10 relaxation in a fixed cell, 9 runs (4 k-points): from 45 s (63 atoms, spin-polarised, 2 steps) to 79 s (63 atoms, 11 steps) on 16 vCPUs (AMD EPYC), summing to 9.6 min.", "r²SCAN+rVV10 single point, 19 runs: from 23 s (63 atoms, 4 k-points) to 2.4 min (64 atoms, 3×3×3 k-mesh) on 16 vCPUs, summing to 20 min.", "r²SCAN+rVV10 single point, 2 runs (8 atoms): 9 s (32 k-points) and 15 s (216 k-points) on 4 vCPUs (AMD EPYC).", "Together these used 8.1 vCPU-hours.", "Its runs, timed or not, include those on the perfect crystal, but not any shared ones behind its element's energy."]}}